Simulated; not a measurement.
{"material": "amorphous Zr₆₇Ti₁₇Hf₁₆ oxide", "family": "optical oxide films and glasses", "design": {"base": "Zr", "second": "Ti", "second_percent": 17, "third": "Hf", "third_percent": 16, "fourth": null, "fourth_percent": 0}, "nominal_atomic_percent": {"Hf": 5.33, "O": 66.67, "Ti": 5.67, "Zr": 22.33}, "method": "One cell of this glass, which learned potentials quenched from the melt and DFT then relaxed. One cell's values scatter about the glass's. Springs kept the hot anions from pairing. So fast a quench leaves more disorder than a real glass has, and the composition may really crystallise or unmix. VASP then calculated the cells in r²SCAN+rVV10 at one k-point, without spin. A cell counts as relaxed if no force is over 0.15 eV/Å. A learned potential proposes how the ions follow a strain or a field, and directions in which it slides are pinned. That can leave one cell's modulus a fifth too high. The moduli are Voigt's averages, an upper bound. Neighbours are counted within 1.32 times the cation's usual distance to its three nearest anions, and their means are over the cations. The mean bond length averages each kind of bond's median. The formation energy is from the elements' crystals and molecules, whose runs had their own cutoff and k-meshes, with no correction. The electrons' responses are plain r²SCAN's. The spectrum is of independent electrons on a finer mesh, with the empty bands raised by HSE06's shift. Tauc's line is fitted where α is 30,000 to 200,000 per cm, and no gap is given where it ends well below the cells' lowest transitions. The index is at 633 nm, from ε∞ in a finite field, with that spectrum's dispersion.", "check_against_measurements": {"summary": "Against measurements on dense films and bulk glasses of oxides and oxynitrides, this method's mean error, and its root-mean-square error in a change, were: density 1% low and 5% (45 cases); Young's modulus 18% low and 21% (29 cases); index 1% high and 3% (34 cases); dielectric constant κ 3% low and 37% (76 cases); Tauc gap 13% low and 23% (31 cases, and 1 with no value). Over amorphous materials of all sorts, they were 1% high and 2% for 50 bond lengths, and 1% high and 13% for 53 coordination numbers. No formation energy or thermal conductivity was compared.", "properties": {"density": {"bar": "met", "least_change_taken_as_resolved": "12%"}, "Young's modulus": {"bar": "missed, with an error in a change of 21% (23% among films), against a bar of 11% and 64% for predicting no change", "least_change_taken_as_resolved": "26%"}, "refractive index": {"bar": "missed, with an error in a change of 4.1% among films, against a bar of 3.5% and 19% for predicting no change", "least_change_taken_as_resolved": "7%"}, "dielectric constant κ": {"bar": "missed, with an error in a change of 37% (45% among films), against a bar of 15% and 90% for predicting no change", "least_change_taken_as_resolved": "57%"}, "Tauc gap": {"bar": "missed, with an error in a change of 23%, against a bar of 9% and 39% for predicting no change", "least_change_taken_as_resolved": "26%"}, "mean bond length": {"bar": "missed, with an error in a change of 2.7% among films, against a bar of 2% and 22% for predicting no change", "least_change_taken_as_resolved": "4%"}, "mean coordination number": {"bar": "missed, with an error in a change of 13% (15% among films), against a bar of 10% and 69% for predicting no change", "least_change_taken_as_resolved": "17%"}}}, "known_limit": "In the comparison with measurements, five of nine films with much La or Zr had a calculated κ of 1.6 to 1.8 times the measured one, though two of LaLuO₃ had a third too little. So a rise in κ that comes from adding either may not be real.", "atoms_in_the_cell": {"Hf": 6, "O": 66, "Ti": 5, "Zr": 22}, "density_g_per_cm3": 6.207, "youngs_modulus_gpa": 160.641, "mean_coordination": 6.576, "mean_bond_length_angstrom": 2.12, "formation_energy_ev_per_atom": -3.637, "static_dielectric_constant": 22.633, "refractive_index": 2.236, "tauc_gap_ev": 4.324, "bulk_modulus_gpa": 134.296, "shear_modulus_gpa": 61.755, "electronic_dielectric_constant": 4.815, "hse06_gap_between_levels_at_gamma_ev": 4.265, "failures": [], "structure_from_the_learned_potential": {"cubic_cell_side_angstrom": 10.552, "positions_angstrom": {"Hf": [[2.044, 4.731, 5.67], [1.388, 10.388, 5.651], [7.866, 10.0, 9.546], [3.349, 2.145, 7.631], [9.38, 7.119, 0.711], [5.658, 2.786, 2.57]], "O": [[1.659, 8.845, 3.994], [7.834, 0.611, 0.737], [5.135, 4.58, 1.392], [8.047, 8.961, 7.811], [7.89, 5.959, 1.609], [5.031, 2.156, 4.587], [7.516, 3.828, 9.384], [10.188, 6.094, 2.558], [10.263, 0.399, 1.714], [9.229, 8.421, 3.985], [8.202, 5.98, 4.316], [10.022, 3.303, 1.52], [2.718, 6.42, 7.064], [7.488, 1.35, 8.816], [1.609, 3.296, 4.297], [1.77, 0.721, 3.735], [10.174, 3.437, 9.542], [9.931, 0.814, 9.557], [5.24, 1.32, 7.047], [0.568, 6.163, 5.573], [10.404, 6.472, 7.974], [1.561, 3.301, 7.159], [3.972, 0.587, 9.169], [3.949, 3.855, 3.378], [6.904, 1.239, 3.301], [3.774, 4.045, 6.55], [9.501, 0.741, 4.059], [7.015, 9.432, 3.997], [2.349, 5.388, 1.425], [5.268, 2.117, 0.685], [0.639, 8.15, 1.175], [3.708, 8.087, 9.9], [2.55, 8.883, 6.476], [4.917, 8.596, 7.371], [1.924, 2.528, 1.563], [7.747, 5.686, 7.191], [5.454, 6.021, 9.236], [5.46, 6.53, 4.164], [4.821, 3.408, 8.644], [8.105, 6.429, 9.668], [2.359, 10.278, 0.819], [3.291, 7.745, 1.846], [5.236, 6.138, 6.745], [3.924, 1.175, 2.648], [8.07, 8.528, 1.73], [9.4, 8.85, 10.111], [0.003, 8.778, 6.22], [1.456, 8.42, 8.934], [7.531, 0.458, 5.982], [9.6, 3.268, 4.172], [4.96, 9.774, 1.583], [6.346, 8.731, 9.781], [2.713, 5.297, 9.436], [5.723, 7.003, 1.652], [7.003, 3.247, 6.375], [2.963, 1.271, 5.76], [1.827, 0.483, 7.781], [2.919, 6.227, 4.414], [0.219, 5.832, 10.445], [2.208, 2.511, 9.556], [9.45, 3.284, 7.145], [6.866, 4.013, 3.783], [7.067, 7.744, 5.837], [4.357, 9.382, 4.477], [10.281, 0.946, 6.404], [7.488, 3.419, 1.398]], "Ti": [[4.045, 5.198, 8.177], [5.08, 8.354, 0.613], [3.193, 2.205, 4.081], [1.026, 7.503, 7.236], [6.317, 2.495, 7.913]], "Zr": [[0.447, 9.991, 0.146], [2.086, 7.025, 0.178], [5.753, 0.381, 4.944], [0.33, 7.319, 3.969], [8.293, 10.422, 2.611], [3.489, 1.466, 0.446], [3.122, 9.7, 2.749], [3.306, 9.417, 8.386], [1.302, 3.982, 0.261], [0.334, 2.035, 2.979], [7.206, 7.483, 3.308], [6.682, 5.21, 5.475], [8.538, 2.394, 10.52], [8.691, 4.507, 2.836], [8.462, 9.177, 5.807], [0.32, 2.026, 8.082], [4.102, 7.554, 5.663], [4.033, 5.794, 2.63], [6.59, 5.153, 0.198], [9.157, 5.012, 8.451], [8.75, 2.122, 5.602], [6.631, 7.371, 7.956]]}}, "structure_relaxed_by_dft": {"cubic_cell_side_angstrom": 10.537, "positions_angstrom": {"Hf": [[2.023, 4.728, 5.674], [1.39, 10.378, 5.638], [7.858, 9.985, 9.517], [3.339, 2.15, 7.613], [9.36, 7.103, 0.707], [5.651, 2.786, 2.573]], "O": [[1.657, 8.851, 3.997], [7.799, 0.599, 0.726], [5.148, 4.598, 1.426], [8.043, 8.934, 7.798], [7.876, 5.948, 1.61], [5.021, 2.17, 4.589], [7.506, 3.814, 9.372], [10.175, 6.067, 2.544], [10.241, 0.428, 1.668], [9.23, 8.36, 4.016], [8.181, 5.953, 4.317], [10.012, 3.304, 1.506], [2.708, 6.409, 7.067], [7.466, 1.344, 8.803], [1.61, 3.3, 4.299], [1.777, 0.723, 3.714], [10.158, 3.417, 9.524], [9.89, 0.785, 9.509], [5.221, 1.304, 7.021], [0.556, 6.157, 5.567], [10.373, 6.473, 7.963], [1.551, 3.303, 7.142], [3.977, 0.588, 9.149], [3.937, 3.86, 3.38], [6.892, 1.244, 3.309], [3.763, 4.041, 6.54], [9.488, 0.729, 4.04], [7.014, 9.424, 3.987], [2.347, 5.383, 1.427], [5.262, 2.148, 0.668], [0.636, 8.134, 1.181], [3.704, 8.056, 9.878], [2.542, 8.865, 6.474], [4.915, 8.581, 7.364], [1.945, 2.539, 1.571], [7.728, 5.668, 7.185], [5.444, 6.006, 9.226], [5.442, 6.52, 4.17], [4.814, 3.396, 8.623], [8.089, 6.41, 9.659], [2.35, 10.257, 0.819], [3.287, 7.744, 1.85], [5.218, 6.121, 6.743], [3.937, 1.187, 2.641], [8.094, 8.511, 1.75], [9.382, 8.824, 10.095], [0.006, 8.801, 6.259], [1.448, 8.43, 8.943], [7.524, 0.46, 5.986], [9.6, 3.253, 4.153], [4.939, 9.787, 1.546], [6.346, 8.703, 9.77], [2.712, 5.27, 9.433], [5.727, 7.022, 1.67], [6.981, 3.235, 6.37], [2.945, 1.28, 5.75], [1.823, 0.483, 7.766], [2.89, 6.231, 4.406], [0.22, 5.821, 10.422], [2.201, 2.492, 9.534], [9.424, 3.278, 7.129], [6.866, 3.983, 3.791], [7.045, 7.732, 5.822], [4.351, 9.376, 4.477], [10.281, 0.965, 6.362], [7.477, 3.406, 1.405]], "Ti": [[4.039, 5.197, 8.162], [5.073, 8.342, 0.61], [3.195, 2.216, 4.071], [1.012, 7.512, 7.242], [6.302, 2.48, 7.9]], "Zr": [[0.451, 9.959, 0.106], [2.079, 7.012, 0.18], [5.741, 0.383, 4.945], [0.37, 7.283, 3.938], [8.286, 10.413, 2.59], [3.495, 1.46, 0.439], [3.118, 9.697, 2.746], [3.312, 9.408, 8.375], [1.305, 3.972, 0.254], [0.345, 2.03, 2.956], [7.198, 7.472, 3.326], [6.665, 5.191, 5.474], [8.524, 2.382, 10.511], [8.68, 4.495, 2.832], [8.46, 9.162, 5.8], [0.313, 2.014, 8.061], [4.096, 7.547, 5.663], [4.02, 5.805, 2.636], [6.585, 5.139, 0.198], [9.145, 4.992, 8.435], [8.729, 2.122, 5.574], [6.629, 7.355, 7.95]]}}, "run_times": ["melt and quench on the learned potential PET-MAD-S 1.6 (with VASP's single points, to correct its pressure), 6 runs (99 to 102 atoms): 5,567 to 6,886 s each on 4 vCPUs (AMD EPYC).", "r²SCAN+rVV10 relaxation in VASP, 6 runs (99 to 102 atoms): 403 to 1,859 s each on 16 vCPUs (AMD EPYC, Intel Xeon).", "r²SCAN response to a field in VASP, 4 runs (99 to 102 atoms): 1,447 to 2,183 s each on 16 vCPUs (AMD EPYC, Intel Xeon).", "r²SCAN+rVV10 force constants in VASP, 4 runs (99 to 102 atoms): 548 to 839 s each on 16 vCPUs (AMD EPYC).", "r²SCAN+rVV10 elastic constants in VASP, 6 runs (99 to 102 atoms): 1,043 to 1,610 s each on 16 vCPUs (AMD EPYC).", "HSE06 levels in VASP, 4 runs (99 to 102 atoms): 196 to 417 s each on 16 vCPUs (AMD EPYC).", "r²SCAN optical spectrum in VASP, 4 runs (99 to 102 atoms): 546 to 1,205 s each on 16 vCPUs (AMD EPYC, Intel Xeon)."]}